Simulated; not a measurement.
{"formula": "Ba3Ga2HfO8", "space_group": "P-3m1", "property": "Seebeck coefficient against doping and temperature", "of": {"carriers": "electrons"}, "method": {"name": "Boltzmann equation at a constant relaxation time, on HSE06's bands with spin–orbit coupling, as our own script fitted them to its levels and r²SCAN's", "program": "The DFT code and BoltzTraP2 26.3.1", "known_error": "In our only tests with gaps over 1 eV in r²SCAN, on three oxides and TiCoSb, whose gaps reach 2.2 eV, it fell short of all 14 measured coefficients, typically by a third."}, "notes": ["BoltzTraP2 interpolated the bands from 61 k-points that symmetry leaves distinct, and misses further points near the edges by about 1 meV.", "Each mass is that of one parabolic band with as many electrons and the same conductivity or Seebeck coefficient.", "The values without an axis are for grains of all orientations side by side.", "While one sign of carrier conducts, the coefficient depends on how the relaxation time changes with energy, and not on its length. The second set of values has scattering in proportion to the density of states, which in doped crystals missed measurements by more, nearly always falling short, and sometimes had the wrong sign.", "The highest power factor is sought among the dopings of 10¹⁷ to 10²¹ per cm³ that give the coefficient the carriers' own sign, and leave the Fermi level within 0.5 eV of the gap.", "Doping only moves the Fermi level in the static crystal's bands, which is crude at 10²¹ per cm³. Phonon drag and polarons are left out, and whether the crystal can be so doped or so heated isn't calculated.", "The remaining notes are on the crystal's structure and ground state.", "The gap in r²SCAN is typically 20 to 30% too narrow, by our tests."], "caution": "Some of these results are doubtful; see the notes after them.", "values": {"net_doping_per_cm3": [1e+18, 1e+19, 1e+20, 1e+21], "seebeck_coefficient_microvolt_per_K": {"300 K": [-378, -190, -58, null], "600 K": [-469, -275, -108, null], "900 K": [-524, -327, -148, null]}, "seebeck_coefficient_with_scattering_by_density_of_states_microvolt_per_K": {"300 K": [-328, -147, -34, null], "600 K": [-418, -225, -69, null], "900 K": [-469, -274, -99, null]}, "seebeck_coefficient_by_axis_microvolt_per_K": {"a": {"300 K": [-379, -190, -58, null], "600 K": [-470, -275, -109, null], "900 K": [-525, -328, -149, null]}, "c": {"300 K": [-378, -189, -57, null], "600 K": [-467, -273, -106, null], "900 K": [-521, -325, -145, null]}}, "conductivity_over_relaxation_time_1e18_per_ohm_m_s": {"300 K": [0.067, 0.67, 6.1, null], "600 K": [0.064, 0.64, 6.0, null], "900 K": [0.061, 0.6, 5.7, null]}, "conductivity_over_relaxation_time_by_axis_1e18_per_ohm_m_s": {"a": {"300 K": [0.07, 0.69, 6.4, null], "600 K": [0.067, 0.67, 6.3, null], "900 K": [0.064, 0.63, 6.0, null]}, "c": {"300 K": [0.062, 0.61, 5.6, null], "600 K": [0.059, 0.58, 5.4, null], "900 K": [0.055, 0.55, 5.1, null]}}, "fermi_level_above_the_conduction_band_bottom_eV": {"300 K": [-0.05, 0.02, 0.18, null], "600 K": [-0.15, -0.02, 0.17, null], "900 K": [-0.28, -0.1, 0.14, null]}, "conductivity_mass_in_electron_masses": {"300 K": [0.42, 0.42, 0.46, null], "600 K": [0.44, 0.44, 0.47, null], "900 K": [0.46, 0.47, 0.5, null]}, "seebeck_mass_in_electron_masses": {"300 K": [0.41, 0.41, 0.42, null], "600 K": [0.41, 0.41, 0.43, null], "900 K": [0.42, 0.42, 0.43, null]}, "highest_power_factor_over_relaxation_time_1e10_W_per_m_K2_s": {"300 K": 2.6, "600 K": 7.2, "900 K": 12}, "doping_at_that_power_factor_per_cm3": {"300 K": 2e+19, "600 K": 6e+19, "900 K": 1e+20}, "seebeck_coefficient_at_that_power_factor_microvolt_per_K": {"300 K": -130, "600 K": -136, "900 K": -145}, "gap_of_these_bands_eV": 5.43}, "structure": {"cell": {"a": 5.815, "c": 7.457}, "sites": [["Ba", "1a", 0, 0, 0], ["Ba", "2d", "1/3", "2/3", 0.3344], ["Ga", "2d", "1/3", "2/3", 0.7756], ["Hf", "1b", 0, 0, 0.5], ["O", "2d", "1/3", "2/3", 0.0127], ["O", "6i", 0.1654, 0.8346, 0.667]], "relaxed_in": "r²SCAN", "starting_structure": "a calculated one from the Alexandria database"}, "ground_state": {"method": "r²SCAN", "program": "dft", "energy_above_hull_meV_per_atom": 47, "magnetic_order": "none"}, "notes_on_the_results": {"notes": ["The bands are r²SCAN's, corrected by a fit to HSE06's own levels at 36 k-points. Near the edges the fit misses a point that is left out of it by about 1 meV, on average.", "The bands have a gap of 5.43 eV, against a gap of 4.52 eV in r²SCAN with spin–orbit coupling.", "Within 0.3 eV of their bottom, the conduction bands have minima at Γ (one valley).", "A null Seebeck coefficient at one doping is where the Fermi level would lie over 0.5 eV beyond the gap, which wasn't calculated."]}, "run_times": {"this_property": ["r²SCAN+SOC single point with band energies, 5 runs (14 atoms, 48 k-points): from 8 s (bands at 6 k-points) to 28 s (bands at 31 k-points) on 16 vCPUs (Intel Xeon), summing to 85 s.", "Gaussian-process model of a hybrid's correction to the bands, 3 runs: 1 s each on 4 vCPUs (Intel Xeon), summing to 3 s.", "HSE06+SOC single point with band energies, 2 runs (14 atoms, 18 k-points, light settings): 82 s (bands at 12 k-points) and 4.5 min (bands at 18 k-points) on 16 vCPUs.", "BoltzTraP2, band interpolation and Boltzmann transport (14 atoms, 16 bands, 61 irreducible k-points): 5 s on 4 vCPUs (Intel Xeon).", "BoltzTraP2, band interpolation and search for valleys (14 atoms, 16 bands, 61 irreducible k-points): 2 s on 4 vCPUs (Intel Xeon).", "Together these used 1.9 vCPU-hours."]}}